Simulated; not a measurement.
{"formula": "ThU3S4", "space_group": "Cmmm", "property": "band gap", "method": {"name": "HSE06, without phonons or spin–orbit coupling", "program": "dft", "known_error": "In our tests HSE06 left no gap in two magnets that are measured to have one of about 1 eV or more."}, "notes": ["The calculation keeps the crystal's symmetry, so it could miss a gap that needs orbitals or charges to order, or atoms to pair.", "The remaining notes are on the crystal's structure and ground state.", "A partly filled 5f shell has several states in r²SCAN, and a calculation can end in one that is up to 0.1 eV per atom above the lowest, with another gap and another ranking of the magnetic orders. In our tests, r²SCAN's volumes for metals with moments on uranium ran from 4% too small to 7% too large.", "DFT can miss strong correlation in the 5f bands of uranium, so the real states at the Fermi level may be quite different.", "r²SCAN can give a metal moments that are too large, or that the real one lacks, and can choose the wrong order."], "caution": "The crystal's structure or ground state is in some doubt; see the notes after the results.", "structure": {"cell": {"a": 8.075, "b": 11.277, "c": 3.933}, "sites": [["Th", "2a", 0, 0, 0], ["U", "2b", 0.5, 0, 0], ["U", "4f", 0.25, 0.25, 0.5], ["S", "4h", 0.2549, 0, 0.5], ["S", "4i", 0, 0.2517, 0]], "relaxed_in": "r²SCAN", "starting_structure": "a calculated one from the Alexandria database"}, "values": {"band_gap_eV": 0.0}, "ground_state": {"method": "r²SCAN", "program": "dft", "energy_above_hull_meV_per_atom": 0, "band_gap_eV": 0.0, "band_gap_with_spin_orbit_eV": 0.0, "magnetic_order": "ferrimagnetic"}, "notes_on_the_results": {"notes": ["Neither spin has a gap at the Fermi level in HSE06.", "The remaining notes are on the crystal's structure and ground state.", "The ground state's moments on uranium are the spins alone, without the orbital moments that spin–orbit coupling brings. The real moments on uranium, and their order, may be quite different, and in many such metals they vanish.", "A distortion to a lower symmetry strains the crystal by up to 2.0%, which is averaged out in the structure that is given."]}, "run_times": {"this_property": ["HSE06 single point with band energies (8 atoms, 84 k-points, bands at 16 k-points, spin-polarised): 51 min on 16 vCPUs (Intel Xeon).", "PBEsol+U single point, with its SCF unconverged (8 atoms, 18 k-points, spin-polarised): 55 s on 4 vCPUs (AMD EPYC).", "PBEsol+U single point, 3 runs (8 atoms, 18 k-points, spin-polarised): 6 to 99 s each on 4 vCPUs (AMD EPYC), summing to 1.9 min.", "PBEsol+U search for the lowest filling of the orbitals (8 atoms, 18 k-points, spin-polarised, light settings): 71 s on 4 vCPUs (AMD EPYC).", "HSE06 single point with band energies, with its SCF unconverged, 6 runs (8 atoms, 84 k-points, bands at 16 k-points, spin-polarised): 3.2 to 7.6 min each on 16 vCPUs (Intel Xeon), summing to 28 min.", "Together these used 21 vCPU-hours."]}}